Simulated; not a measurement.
{"series": "The Ga–La system: Hall coefficients", "what_changes": "the structure, and the share of La where the formulas differ", "about": "These values are gathered from the members' own records, and the series may have further members that aren't given here. A pair of members is compared in the methods that have both. The methods disagree on it if two put it in opposite orders, each by more than any stated margin, and it's otherwise too close to tell if one is within that margin. Signs are counted likewise. A percentage is null where the mean size is within the margin. Agreement between methods doesn't show that they're right.", "quantities": [{"quantity": "the mean weak-field Hall coefficient at 295 K, for equal mean free paths, in 1e-10 m³/C", "methods_and_checks": ["Plane-wave PAW DFT, on perfect crystals at zero pressure, some of which may really be disordered, or stable only at another pressure or temperature. The main method is r²SCAN. Every method takes the main one's 0 K lattice. The transport is semiclassical, and the scattering isn't calculated: all states are assumed to have equal paths. The mean is a third of the Hall tensor's trace, and is negative for electrons. Our Hall coefficients missed their lab check, which was fixed beforehand for equal paths. In 15 nonmagnetic compounds at room temperature, two of them silicides and none an aluminide, the main method's differed from the measured ones by a median 59%, with one sign wrong, and 5 of 14 elements' signs were wrong too. For equal times the compounds' differed by 57%, with no sign wrong. With the phonons' own scattering they differed by 39%, with no sign wrong, in the 14 that gave a value. Most of the measurements are of films or were read off figures, and three doubtful ones were left out. Other studies of three of our worst misses, which we looked for only afterwards, differ from those used by up to tenfold and lie nearer to ours, so these figures may overstate our errors up to twofold."], "members": [{"member": "LaGa6 (P4/nbm)", "note": "In r²SCAN its ρλ differs 2.4-fold between directions, so a polycrystal's Hall coefficient can lie far from this mean.", "r²SCAN": -8.71, "PBEsol": -8.02, "LAK": -8.91, "HSE06": -10.4, "r²SCAN with spin–orbit coupling": -8.7}, {"member": "LaGa2 (P6/mmm)", "note": "Its lattice has imaginary harmonic phonons at 295 K in RPBE, of up to 1.6i meV. Whether the real crystal keeps this structure wasn't calculated. In RPBE the program warned that its phonons hadn't converged with their meshes. For a field along at least one axis, the Hall coefficient's sign depends on the scattering. In r²SCAN its bands' parts of the mean Hall coefficient for equal paths nearly cancel, so unequal scattering could change even its sign.", "r²SCAN": 0.386, "PBEsol": 0.406, "LAK": 0.236, "HSE06": 0.152, "r²SCAN with spin–orbit coupling": 0.378}, {"member": "La3Ga (Pm-3m)", "note": "In HSE06 the program warned of a possible lower state, with a gap or unpaired spins, though true metals can get that warning too. None was searched for. Its lattice has imaginary harmonic phonons at 295 K in r²SCAN, of up to 5.4i meV. Whether the real crystal keeps this structure wasn't calculated. In r²SCAN the program warned that its phonons hadn't converged with their meshes.", "r²SCAN": -1.51, "PBEsol": -1.17, "LAK": -1.49, "HSE06": -0.84, "r²SCAN with spin–orbit coupling": -1.52}], "agreement": {"margin": 0.05, "all methods": {"on_each_member's_sign": {"agree": 3, "disagree": 0}, "on_each_pair's_order": {"agree": 3, "disagree": 0}}, "PBEsol against r²SCAN": {"on_each_member's_sign": {"agree": 3, "disagree": 0}, "on_each_pair's_order": {"agree": 3, "disagree": 0}, "mean_difference": 0.35, "mean_absolute_difference_as_percent_of_the_mean_size": 9.9, "mean_absolute_difference_in_changes_between_members_as_percent_of_their_mean_size": 7.4}, "LAK against r²SCAN": {"on_each_member's_sign": {"agree": 3, "disagree": 0}, "on_each_pair's_order": {"agree": 3, "disagree": 0}, "mean_difference": -0.11, "mean_absolute_difference_as_percent_of_the_mean_size": 3.5, "mean_absolute_difference_in_changes_between_members_as_percent_of_their_mean_size": 2.4}, "HSE06 against r²SCAN": {"on_each_member's_sign": {"agree": 3, "disagree": 0}, "on_each_pair's_order": {"agree": 3, "disagree": 0}, "mean_difference": -0.418, "mean_absolute_difference_as_percent_of_the_mean_size": 24.5, "mean_absolute_difference_in_changes_between_members_as_percent_of_their_mean_size": 25.9}, "r²SCAN with spin–orbit coupling against r²SCAN": {"on_each_member's_sign": {"agree": 3, "disagree": 0}, "on_each_pair's_order": {"agree": 3, "disagree": 0}, "mean_difference": -0.00267, "mean_absolute_difference_as_percent_of_the_mean_size": 0.3, "mean_absolute_difference_in_changes_between_members_as_percent_of_their_mean_size": 0.2}}}, {"quantity": "the mean weak-field Hall coefficient at 295 K, for equal relaxation times, in 1e-10 m³/C", "methods_and_checks": ["Plane-wave PAW DFT, on perfect crystals at zero pressure, some of which may really be disordered, or stable only at another pressure or temperature. The main method is r²SCAN. Every method takes the main one's 0 K lattice. The transport is semiclassical, and the scattering isn't calculated: all states are assumed to have equal times. The mean is a third of the Hall tensor's trace, and is negative for electrons. Our Hall coefficients missed their lab check, which was fixed beforehand for equal paths. In 15 nonmagnetic compounds at room temperature, two of them silicides and none an aluminide, the main method's differed from the measured ones by a median 59%, with one sign wrong, and 5 of 14 elements' signs were wrong too. For equal times the compounds' differed by 57%, with no sign wrong. With the phonons' own scattering they differed by 39%, with no sign wrong, in the 14 that gave a value. Most of the measurements are of films or were read off figures, and three doubtful ones were left out. Other studies of three of our worst misses, which we looked for only afterwards, differ from those used by up to tenfold and lie nearer to ours, so these figures may overstate our errors up to twofold."], "members": [{"member": "LaGa6 (P4/nbm)", "note": "In r²SCAN its ρλ differs 2.4-fold between directions, so a polycrystal's Hall coefficient can lie far from this mean.", "r²SCAN": -8.82, "PBEsol": -9.0, "LAK": -8.42, "HSE06": -8.38, "r²SCAN with spin–orbit coupling": -8.77}, {"member": "LaGa2 (P6/mmm)", "note": "Its lattice has imaginary harmonic phonons at 295 K in RPBE, of up to 1.6i meV. Whether the real crystal keeps this structure wasn't calculated. In RPBE the program warned that its phonons hadn't converged with their meshes. For a field along at least one axis, the Hall coefficient's sign depends on the scattering. In r²SCAN its bands' parts of the mean Hall coefficient for equal paths nearly cancel, so unequal scattering could change even its sign.", "r²SCAN": 2.95, "PBEsol": 2.96, "LAK": 2.92, "HSE06": 2.77, "r²SCAN with spin–orbit coupling": 2.83}, {"member": "La3Ga (Pm-3m)", "note": "In HSE06 the program warned of a possible lower state, with a gap or unpaired spins, though true metals can get that warning too. None was searched for. Its lattice has imaginary harmonic phonons at 295 K in r²SCAN, of up to 5.4i meV. Whether the real crystal keeps this structure wasn't calculated. In r²SCAN the program warned that its phonons hadn't converged with their meshes.", "r²SCAN": -1.05, "PBEsol": -0.448, "LAK": -1.36, "HSE06": -0.838, "r²SCAN with spin–orbit coupling": -0.96}], "agreement": {"margin": 0.05, "all methods": {"on_each_member's_sign": {"agree": 3, "disagree": 0}, "on_each_pair's_order": {"agree": 3, "disagree": 0}}, "PBEsol against r²SCAN": {"on_each_member's_sign": {"agree": 3, "disagree": 0}, "on_each_pair's_order": {"agree": 3, "disagree": 0}, "mean_difference": 0.144, "mean_absolute_difference_as_percent_of_the_mean_size": 6.2, "mean_absolute_difference_in_changes_between_members_as_percent_of_their_mean_size": 6.6}, "LAK against r²SCAN": {"on_each_member's_sign": {"agree": 3, "disagree": 0}, "on_each_pair's_order": {"agree": 3, "disagree": 0}, "mean_difference": 0.02, "mean_absolute_difference_as_percent_of_the_mean_size": 5.8, "mean_absolute_difference_in_changes_between_members_as_percent_of_their_mean_size": 6.0}, "HSE06 against r²SCAN": {"on_each_member's_sign": {"agree": 3, "disagree": 0}, "on_each_pair's_order": {"agree": 3, "disagree": 0}, "mean_difference": 0.157, "mean_absolute_difference_as_percent_of_the_mean_size": 6.5, "mean_absolute_difference_in_changes_between_members_as_percent_of_their_mean_size": 5.3}, "r²SCAN with spin–orbit coupling against r²SCAN": {"on_each_member's_sign": {"agree": 3, "disagree": 0}, "on_each_pair's_order": {"agree": 3, "disagree": 0}, "mean_difference": 0.00667, "mean_absolute_difference_as_percent_of_the_mean_size": 2.0, "mean_absolute_difference_in_changes_between_members_as_percent_of_their_mean_size": 1.8}}}, {"quantity": "the transverse magnetoresistance at 295 K, in 10 T and for a path of 10 nm, in %", "methods_and_checks": ["Plane-wave PAW DFT, on perfect crystals at zero pressure, some of which may really be disordered, or stable only at another pressure or temperature. The main method is r²SCAN. Every method takes the main one's 0 K lattice. The transport is semiclassical, and the scattering isn't calculated: all states are assumed to have equal paths. It's a mean over three axes at right angles, and has no lab check."], "members": [{"member": "LaGa6 (P4/nbm)", "r²SCAN": 4.2, "PBEsol": 4.1, "LAK": 4.3, "HSE06": 4.4, "r²SCAN with spin–orbit coupling": 4.1}, {"member": "LaGa2 (P6/mmm)", "note": "Its lattice has imaginary harmonic phonons at 295 K in RPBE, of up to 1.6i meV. Whether the real crystal keeps this structure wasn't calculated. In RPBE the program warned that its phonons hadn't converged with their meshes.", "r²SCAN": 0.66, "PBEsol": 0.63, "LAK": 0.67, "HSE06": 0.66, "r²SCAN with spin–orbit coupling": 0.65}, {"member": "La3Ga (Pm-3m)", "note": "In HSE06 the program warned of a possible lower state, with a gap or unpaired spins, though true metals can get that warning too. None was searched for. Its lattice has imaginary harmonic phonons at 295 K in r²SCAN, of up to 5.4i meV. Whether the real crystal keeps this structure wasn't calculated. In r²SCAN the program warned that its phonons hadn't converged with their meshes.", "r²SCAN": 1.7, "PBEsol": 1.8, "LAK": 1.6, "HSE06": 1.7, "r²SCAN with spin–orbit coupling": 1.5}], "agreement": {"margin": 0.01, "all methods": {"on_each_member's_sign": {"agree": 3, "disagree": 0}, "on_each_pair's_order": {"agree": 3, "disagree": 0}}, "PBEsol against r²SCAN": {"on_each_member's_sign": {"agree": 3, "disagree": 0}, "on_each_pair's_order": {"agree": 3, "disagree": 0}, "mean_difference": -0.01, "mean_absolute_difference_as_percent_of_the_mean_size": 3.5, "mean_absolute_difference_in_changes_between_members_as_percent_of_their_mean_size": 5.6}, "LAK against r²SCAN": {"on_each_member's_sign": {"agree": 3, "disagree": 0}, "on_each_pair's_order": {"agree": 3, "disagree": 0}, "mean_difference": 0.00333, "mean_absolute_difference_as_percent_of_the_mean_size": 3.2, "mean_absolute_difference_in_changes_between_members_as_percent_of_their_mean_size": 5.6}, "HSE06 against r²SCAN": {"on_each_member's_sign": {"agree": 3, "disagree": 0}, "on_each_pair's_order": {"agree": 3, "disagree": 0}, "mean_difference": 0.0667, "mean_absolute_difference_as_percent_of_the_mean_size": 3.0, "mean_absolute_difference_in_changes_between_members_as_percent_of_their_mean_size": 5.6}, "r²SCAN with spin–orbit coupling against r²SCAN": {"on_each_member's_sign": {"agree": 3, "disagree": 0}, "on_each_pair's_order": {"agree": 3, "disagree": 0}, "mean_difference": -0.103, "mean_absolute_difference_as_percent_of_the_mean_size": 4.7, "mean_absolute_difference_in_changes_between_members_as_percent_of_their_mean_size": 5.4}}}, {"quantity": "the mean weak-field Hall coefficient at 295 K, for the phonons' own scattering, in 1e-10 m³/C", "methods_and_checks": ["Plane-wave PAW DFT, on perfect crystals at zero pressure, some of which may really be disordered, or stable only at another pressure or temperature. The main method is r²SCAN. The linearised Boltzmann equation was solved at 295 K, at each functional's own 0 K lattice and without spin–orbit coupling, with harmonic phonons and their couplings from density-functional perturbation theory. It leaves out thermal expansion, anharmonicity, defects and all other scattering. The mean is a third of the Hall tensor's trace, and is negative for electrons. Our Hall coefficients missed their lab check, which was fixed beforehand for equal paths. In 15 nonmagnetic compounds at room temperature, two of them silicides and none an aluminide, the main method's differed from the measured ones by a median 59%, with one sign wrong, and 5 of 14 elements' signs were wrong too. For equal times the compounds' differed by 57%, with no sign wrong. With the phonons' own scattering they differed by 39%, with no sign wrong, in the 14 that gave a value. Most of the measurements are of films or were read off figures, and three doubtful ones were left out. Other studies of three of our worst misses, which we looked for only afterwards, differ from those used by up to tenfold and lie nearer to ours, so these figures may overstate our errors up to twofold."], "members": [{"member": "LaGa2 (P6/mmm)", "note": "Its lattice has imaginary harmonic phonons at 295 K in RPBE, of up to 1.6i meV. Whether the real crystal keeps this structure wasn't calculated. In RPBE the program warned that its phonons hadn't converged with their meshes. In r²SCAN and PBEsol the program warned that its phonons hadn't converged with their meshes. There's no value in RPBE.", "r²SCAN": 5.62, "PBEsol": 6.02}, {"member": "La3Ga (Pm-3m)", "note": "In HSE06 the program warned of a possible lower state, with a gap or unpaired spins, though true metals can get that warning too. None was searched for. Its lattice has imaginary harmonic phonons at 295 K in r²SCAN, of up to 5.4i meV. Whether the real crystal keeps this structure wasn't calculated. In r²SCAN the program warned that its phonons hadn't converged with their meshes. In PBEsol and RPBE its mean free path is only a few atomic spacings, where the Boltzmann equation is unreliable. In PBEsol and RPBE the program warned that its phonons hadn't converged with their meshes. There's no value in r²SCAN.", "PBEsol": -0.675, "RPBE": -1.08}]}]}